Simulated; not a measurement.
{"formula": "MgCd3Te4", "space_group": "P-43m", "property": "point defect", "of": {"defect": "Cd on Mg's site"}, "method": {"name": "r²SCAN+rVV10 supercell at one k-point, searched from several starting structures in PBEsol, corrected for its size, and set against HSE06's band edges", "program": "VASP 6.6.1, with our DFT code for the band edges and the permittivity, and pydefect 0.10.1 for the correction", "known_error": "This sort of defect wasn't checked systematically, but donors' levels deeper than 0.1 eV were 0.4 eV from measured ones on average, and anion vacancies' 0.6 eV; formation energies were 0.5 eV off for Schottky and Frenkel pairs, nearly all in halides, and a like calculation of neutral oxygen vacancies was 0.8 eV off."}, "notes": ["Charges from +2 to −2 were calculated, in a supercell of 48 atoms whose images lie 11.3 Å apart. There, at one mean-value k-point, away from Γ, VASP relaxed 14 defect structures with PBEsol, and then, with r²SCAN+rVV10, the best at each charge that the defect held. A relaxation stops, often at its first step in the second functional, once it is predicted to gain under 4 meV more in the first or 8 meV in the second, and that gain is counted. One that runs out of steps may have up to 50 meV left. The size correction (after Kumagai and Oba) uses a static permittivity of 9.5.", "An electron that might trap itself beside it wasn't sought. Only the nearest neighbours are listed, so longer bonds may be left out.", "The remaining notes are on the crystal's structure and ground state.", "The gap in r²SCAN+rVV10 is typically 20 to 30% too narrow, by our tests.", "With spin–orbit coupling a gap in r²SCAN+rVV10 is usually too narrow, so it needn't be nearer the real one than the gap without."], "caution": "Some of these results are doubtful; see the notes after them.", "values": {"host_band_gap_eV": 2.0, "stable_charges": [0], "transition_levels": [], "formation_energy_with_fermi_level_at_valence_band_top_eV": {"0": -0.02}, "formation_energy_with_fermi_level_in_mid_gap_eV": -0.02, "growth_for_these_energies": {"favours_the_defect": "most", "chemical_potentials_from_elements_at_0_K_eV": {"Cd": 0.0, "Mg": -1.02}, "in_equilibrium_with": ["solid CdTe from the Materials Project"]}}, "structure": {"cell": {"a": 6.496}, "sites": [["Mg", "1a", 0, 0, 0], ["Cd", "3c", 0, 0.5, 0.5], ["Te", "4e", 0.2472, 0.2472, 0.2472]], "relaxed_in": "r²SCAN+rVV10", "starting_structure": "an ordered model of a disordered alloy, made by putting other elements into a structure from the Materials Project or the Crystallography Open Database and relaxing it with the learned potential PET-OMat"}, "ground_state": {"method": "r²SCAN+rVV10", "program": "our DFT code", "energy_above_hull_meV_per_atom": 2, "magnetic_order": "none"}, "repeats": [{"of": "the study of a defect", "report": ["With r²SCAN+rVV10, our DFT code recomputed the charge states that are stable or nearly so, on VASP's structures, with its own PAW files and elemental energies. The conditions of growth, the permittivity and HSE06's shift of the band edges weren't recomputed. Our DFT code's orbitals weren't examined, so VASP's runs decide which states count, and which of them move with a band edge. VASP's values are in brackets. Counting from the valence-band top, it has no level in the gap. The defect's formation energy in mid-gap is −0.03 eV (−0.02 eV).", "VASP finds no donor level, and the states that our DFT code repeated give none. VASP finds no acceptor level, and the states that our DFT code repeated give none."], "run_times": {"this_calculation": ["Our DFT code, r²SCAN+rVV10 single point, 2 runs (48 atoms, 1 k-point): 15 to 25 s each on 4 vCPUs (AMD EPYC).", "Our DFT code, r²SCAN+rVV10 single point with band energies, 2 runs (8 atoms, 5×5×5 k-mesh): 7 s (bands at 4 k-points) and 10 s (bands at 26 k-points) on 4 vCPUs (AMD EPYC).", "Together these used 3.8 vCPU-minutes."]}}], "notes_on_the_results": {"notes": ["Aligned by the mean electrostatic potential, HSE06's valence-band top lies 0.23 eV below r²SCAN+rVV10's, and its conduction-band bottom 0.15 eV above r²SCAN+rVV10's, whose gap is 1.61 eV with the supercell's settings. These values leave out spin–orbit coupling, which narrows the ground state's gap by 0.26 eV. Unless it is said below, a deep level stays put while those edges move, so its depth changes by that edge's shift.", "The defect is neutral at every Fermi level, with no level in the gap.", "At a charge of 0, it has 4 Te at 2.83 Å, where Mg had 4 Te at 2.78 Å.", "These energies put the crystal 2 meV per atom above its competing phases of other formulas, which is within the functional's error, so it is taken as level with them, which narrows the chemical potentials' range or fixes them.", "With the Fermi level at the valence-band top, the formation energy is 0.99 eV at a charge of +2. By these runs that charge is never stable, and in a larger cell the defect may not keep it.", "When neutral it costs about nothing, so it mixes freely with the host."]}, "run_times": {"this_property": ["Our DFT code, r²SCAN single point, 2 runs (8 atoms): 6 s (32 k-points) and 10 s (128 k-points) on 4 vCPUs (AMD EPYC).", "Our DFT code, r²SCAN single point with band energies, 3 runs (8 atoms): from 8 s (32 k-points, bands at 8 k-points) to 9 s (32 k-points, bands at 19 k-points) on 4 vCPUs (AMD EPYC), summing to 25 s.", "Our DFT code, HSE06 single point with band energies (8 atoms, 32 k-points, bands at 1 k-point): 18 s on 16 vCPUs (AMD EPYC).", "Our DFT code, r²SCAN DFPT Γ-point phonons, permittivity and Born charges with their ground state (8 atoms, 54 k-points, 54-point k-mesh for the density and further k-points of its own for the field's response): 40 s on 16 vCPUs (AMD EPYC).", "pydefect, finite-size charge corrections, 13 runs: 2 s each on 4 vCPUs (Intel Xeon), summing to 26 s.", "Its runs, timed or not, include those on the perfect crystal, and any on an element, but not those behind its hull of competing phases."]}}